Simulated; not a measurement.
{"formula": "EuFeOSe", "space_group": "P4/nmm", "property": "electric field gradients and quadrupole couplings", "method": {"name": "r²SCAN", "program": "dft", "known_error": "In our tests on 74 crystals, none a known magnet or with a U, 83 quadrupole couplings lay typically 10% from the measured ones, but small ones can be far off, and in four salts with nearly degenerate d orbitals Fe's Mössbauer splittings were mostly 1.6 to 3 times too large."}, "notes": ["The gradients are for atoms at rest. Vzz is the tensor's principal value of largest size. A coupling is the size of eQVzz/h, for the isotope's tabulated quadrupole moment Q (Stone, IAEA, INDC(NDS)-0833, 2021).", "Spin–orbit coupling is left out, which can move the gradients at and beside Eu. In our tests it moved some heavy elements' by next to nothing, and Bi's in Bi₂Se₃ by over half.", "The gradients are those of the magnetic state, whose order, uneven filling of the orbitals or slight distortion can give a site a gradient or an asymmetry that the structure's symmetry forbids. Where it makes a site's atoms differ, the largest is given. An NQR line leaves out the hyperfine field of that order, which would split it.", "The remaining notes are on the crystal's structure and ground state.", "r²SCAN can make the volume of a compound of divalent Eu 5% too small. It also binds trivalent Eu too weakly, by about 0.6 eV for each Eu atom beyond its usual error, in our test against measurement.", "In square sheets of Fe in tetrahedra, r²SCAN gives moments that are too large, and often a gap. Real crystals with such sheets are mostly metals, with smaller moments or, as in FeSe and LiFeAs, no magnetic order.", "r²SCAN can give a metal moments that are too large, or that the real one lacks, and can choose the wrong order.", "r²SCAN puts the magnetic metals Cr, Fe and Co too low in energy beside many of their compounds, so this crystal's energy above the hull may be too high."], "caution": "Some of these results are doubtful; see the notes after them.", "structure": {"origin_choice": 2, "cell": {"a": 3.928, "c": 9.228}, "sites": [["Eu", "2c", 0.25, 0.25, 0.3746], ["Fe", "2a", 0.75, 0.25, 0], ["O", "2b", 0.75, 0.25, 0.5], ["Se", "2c", 0.25, 0.25, 0.8272]], "relaxed_in": "r²SCAN", "starting_structure": "a guess, made by putting other elements into another crystal's structure, and relaxing or resizing it with learned potentials"}, "values": {"sites": {"Eu": {"Vzz_1e21_V_per_m2": null}, "Fe": {"Vzz_1e21_V_per_m2": 0.68, "asymmetry": 0.0}, "O": {"Vzz_1e21_V_per_m2": 0.59, "asymmetry": 0.0, "Vzz_axis": "along c", "isotope": "17O", "quadrupole_coupling_size_MHz": 0.364, "highest_NQR_line_MHz": 0.109}, "Se": {"Vzz_1e21_V_per_m2": 0.36, "asymmetry": 0.0}}}, "ground_state": {"method": "r²SCAN", "program": "dft", "energy_above_hull_meV_per_atom": 51, "magnetic_order": "ferrimagnetic"}, "notes_on_the_results": {"notes": ["In 10²¹ V/m², Vzz comes out as +13.8 (asymmetry 0.00) at Eu. That isn't given as a value, since the f shell isn't half full, and this calculation can't be relied on for which of its orbitals are filled.", "By Löwdin's projections, O's p orbital along the axis of Vzz holds 1.64 electrons, and the two across it 1.62 each on average. These counts move charge from anions to cations, so they compare only between sites with like neighbours, and to about 0.03 electron. In our tests an imbalance of under 0.2 electron followed the gradient poorly.", "At Fe and Se, a coarser mesh of k-points may change the gradient by up to a quarter, or by 0.04 × 10²¹ V/m² where it is small.", "The remaining notes are on the crystal's structure and ground state.", "Its Eu has a moment of about 6 μB, which marks it as trivalent, or nearly so. The real trivalent ion has no moment in its ground state, since its orbital moment, which is left out here, cancels its spin. r²SCAN also puts its one empty majority-spin 4f level at or just above the Fermi level, which closes any real gap or makes it far too narrow.", "r²SCAN puts europium's filled 4f states too high, which often closes a gap, and then makes its magnetic order unreliable."]}, "run_times": {"this_property": ["r²SCAN single point with electric field gradients, 2 runs (8 atoms, spin-polarised): 62 s (1,280 k-points) and 1.8 min (2,700 k-points) on 16 vCPUs (Intel Xeon).", "r²SCAN single point (8 atoms, 600 k-points, spin-polarised): 2.5 min on 4 vCPUs (Intel Xeon).", "Together these used 55 vCPU-minutes."]}}